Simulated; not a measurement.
{"formula": "Ag7AsS6", "space_group": "P2_13", "property": "relaxed structure and ground state", "method": {"name": "PBE0", "program": "dft", "in_general": "The crystal is relaxed with density functional theory in a plane-wave PAW code, using PBE0, a hybrid functional with a quarter of exact exchange, with spin. DFT starts from a learned potential's guess (PET-MAD or PET-OMat) where that lies near the starting structure, and from the starting structure too where the guess goes far. A few collinear magnetic orders are tried wherever a moment survives, and the relaxation keeps the starting symmetry unless such an order lowers it. All this is at 0 K, for perfectly ordered crystals, without zero-point energy, spin–orbit coupling, a Hubbard U or long-range dispersion forces. Here r²SCAN relaxes each crystal first and searches its magnetic orders. PBE0 then relaxes it again on a coarser k-mesh, and its energy is corrected to the usual mesh by the change that r²SCAN shows between the two. In HSE06, where we tested it, that leaves an error of about 2 meV per atom in an insulator, and up to 20 in a metal. Where both functionals give a crystal no moments and a gap of over 0.15 eV, and r²SCAN shows that the coarser mesh displaces its structure, that is corrected in the same way.", "caveats": ["PBE0 is meant for wide gaps. In our tests, those that it put under 5 eV were 0.5 eV too wide on average, though ZnO's and AgCl's were a little too narrow."]}, "values": {"volume_Å3_per_atom": 21.21, "density_g_per_cm3": 5.72, "formation_energy_eV_per_atom": -0.173, "band_gap_eV": 2.26, "least_direct_gap_eV": 2.26, "magnetic_order": "none"}, "structure": {"cell": {"a": 10.591}, "sites": [["Ag", "4a", 0.3546, 0.3546, 0.3546], ["Ag", "12b", 0.0152, 0.2761, 0.0117], ["Ag", "12b", 0.073, 0.9007, 0.7367], ["As", "4a", 0.7475, 0.7475, 0.7475], ["S", "4a", 0.2238, 0.2238, 0.2238], ["S", "4a", 0.4865, 0.4865, 0.4865], ["S", "4a", 0.8667, 0.8667, 0.8667], ["S", "12b", 0.1313, 0.1239, 0.8631]], "relaxed_in": "PBE0", "starting_structure": "a measured one from the Crystallography Open Database", "before_relaxation": {"space_group": "P2_13", "cell": {"a": 10.475}, "sites": [["Ag", "4a", 0.354, 0.354, 0.354], ["Ag", "12b", 0.009, 0.2733, 0.0185], ["Ag", "12b", 0.0746, 0.9034, 0.7349], ["As", "4a", 0.7527, 0.7527, 0.7527], ["S", "4a", 0.2202, 0.2202, 0.2202], ["S", "4a", 0.4868, 0.4868, 0.4868], ["S", "4a", 0.8736, 0.8736, 0.8736], ["S", "12b", 0.1234, 0.1279, 0.8575]]}}, "measured": ["Measured at an unlisted temperature: a = 10.475 Å (Pertlik, Journal of Solid State Chemistry, 1994; COD 9012202). The relaxed volume is 3.4% larger. In the measured cell, the relaxed fractional coordinates put every atom within 0.13 Å of its measured place."], "notes_on_the_results": {"notes": ["Relaxed Ag₇AsS₆: space group P2_13, 56 atoms in the primitive cell, 21.21 Å³ per atom, 5.72 g/cm³", "Neighbours: Ag1 has 2 S at 2.40 and 2.42 Å (180° apart) and 3 Ag at 3.07 Å. Ag2 has 4 S (3 at 2.52 to 2.57 and 1 at 3.20 Å) and 2 Ag at 2.99 and 3.09 Å [AgS₄, with angles of 89 to 131°]. Ag3 has 4 S at 2.53 to 2.80 Å and 3 Ag (1 at 2.99, 1 at 3.07 and 1 at 3.09 Å) [AgS₄, with angles of 93 to 132°]. As has 4 S (3 at 2.18 and 1 at 2.19 Å) [AsS₄ tetrahedron]. S1 has 7 Ag (1 at 2.40, 3 at 2.53 and 3 at 3.20 Å). S2 has 7 Ag (1 at 2.42, 3 at 2.53 and 3 at 2.80 Å). S3 and S4 have 1 As at 2.18 to 2.19 Å and 3 Ag at 2.52 to 2.79 Å.", "Formation energy: −0.173 eV per atom, from fcc Ag (space group Fm-3m), grey As (space group R-3m) and orthorhombic S₈ (space group Fddd).", "Magnetism: no moments.", "r²SCAN had relaxed the crystal to 20.73 Å³ per atom.", "Band gap (PBE0): 2.26 eV, direct, at Γ. On this structure r²SCAN's gap is 0.91 eV, and direct. PBE0 is meant for wide gaps. In our tests, those that it put under 5 eV were 0.5 eV too wide on average, though ZnO's and AgCl's were a little too narrow."]}, "run_times": {"this_calculation": ["The learned potential PET-MAD, first guess at the structure, which DFT may not use (56 atoms): 13 s on 4 vCPUs (AMD EPYC).", "r²SCAN single point, 3 runs (56 atoms): from 30 s (32 k-points) to 2.1 min (3×3×3 k-mesh, spin-polarised) on 16 vCPUs, summing to 3.2 min.", "r²SCAN single point (56 atoms, 4 k-points): 23 s on 4 vCPUs (AMD EPYC).", "r²SCAN relaxation (56 atoms, 3×3×3 k-mesh, 4 steps): 74 s on 16 vCPUs (Intel Xeon).", "PBE0 single point, 2 runs (56 atoms, 4 k-points): 56 to 78 s each on 32 vCPUs (Intel Xeon).", "PBE0 single point (56 atoms, 4 k-points): 2.8 min on 32 vCPUs (AMD EPYC).", "PBE0 relaxation (56 atoms, 4 k-points, 6 steps): 67 s on 32 vCPUs (AMD EPYC).", "r²SCAN single point with band energies, 2 runs (56 atoms, 3×3×3 k-mesh): 61 s (bands at 3 k-points) and 69 s (bands at 31 k-points) on 16 vCPUs.", "PBE0 single point with band energies (56 atoms, 4 k-points, bands at 1 k-point): 2.2 min on 32 vCPUs (Intel Xeon).", "Together these used 6.2 vCPU-hours."]}}